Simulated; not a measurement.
{"series": "Capture at the levels of Sb_Si–N_i in silicon", "what_changes": "the charge", "about": "These values are gathered from the members' own records, and the series may have further members that aren't given here. A pair of members is compared in the methods that have both. The methods disagree on it if two put it in opposite orders, each by more than any stated margin, and it's otherwise too close to tell if one is within that margin. Signs are counted likewise. A percentage is null where the mean size is within the margin. Agreement between methods doesn't show that they're right.", "quantities": [{"quantity": "the level above the valence band, in eV", "methods_and_checks": ["DFT, in supercells of 120 to 224 sites, with the screened hybrid HSE06, r²SCAN with 1/ε∞ of exact exchange (DD-r²SCAN), the middle-range hybrid HISS and plain r²SCAN. Each has its own band edges and its own curves, along the line between the two charges' minima. A small v is a vacancy. HSE06's levels passed their lab check, missing 55 measured ones, mostly in Si, Ge and GaN, by 0.13 eV on average (10% of the gap), while HISS's and r²SCAN's failed it. HSE06's differences within a host missed by 0.14 eV, nearly their own mean size, its only three in oxides were about 0.4 eV too shallow, and no gate oxide or silicon nitride was checked."], "members": [{"member": "(+2/+1)", "note": "Its own record has further notes. It's outside the gap in r²SCAN.", "HSE06": 0.17, "DD-r²SCAN": 0.09, "HISS": 0.32, "r²SCAN": -0.08}, {"member": "(+1/0)", "note": "Its own record has further notes.", "HSE06": 0.4, "DD-r²SCAN": 0.38, "HISS": 0.6, "r²SCAN": 0.17}], "agreement": {"margin": 0.03, "all methods": {"on_each_member's_sign": {"agree": 1, "disagree": 1}, "on_each_pair's_order": {"agree": 1, "disagree": 0}}, "DD-r²SCAN against HSE06": {"on_each_member's_sign": {"agree": 2, "disagree": 0}, "on_each_pair's_order": {"agree": 1, "disagree": 0}, "mean_difference": -0.05, "mean_absolute_difference_as_percent_of_the_mean_size": 17.5, "mean_absolute_difference_in_changes_between_members_as_percent_of_their_mean_size": 26.1}, "HISS against HSE06": {"on_each_member's_sign": {"agree": 2, "disagree": 0}, "on_each_pair's_order": {"agree": 1, "disagree": 0}, "mean_difference": 0.175, "mean_absolute_difference_as_percent_of_the_mean_size": 61.4, "mean_absolute_difference_in_changes_between_members_as_percent_of_their_mean_size": 21.7}, "r²SCAN against HSE06": {"on_each_member's_sign": {"agree": 1, "disagree": 1}, "on_each_pair's_order": {"agree": 1, "disagree": 0}, "mean_difference": -0.24, "mean_absolute_difference_as_percent_of_the_mean_size": 84.2, "mean_absolute_difference_in_changes_between_members_as_percent_of_their_mean_size": 8.7}}}, {"quantity": "the mean of the two charges' relaxation energies, in eV", "methods_and_checks": ["DFT, in supercells of 120 to 224 sites, with the screened hybrid HSE06, r²SCAN with 1/ε∞ of exact exchange (DD-r²SCAN), the middle-range hybrid HISS and plain r²SCAN. Each has its own band edges and its own curves, along the line between the two charges' minima. A small v is a vacancy. These missed their lab check: 20 in HSE06, mostly in GaN, were too large by 0.17 eV on average (53% of their mean), as an offset and not a factor, though changes within a host were good to 28%."], "members": [{"member": "(+2/+1)", "note": "Its own record has further notes.", "HSE06": 0.14, "DD-r²SCAN": 0.14, "HISS": 0.15, "r²SCAN": 0.12}, {"member": "(+1/0)", "note": "Its own record has further notes.", "HSE06": 0.44, "DD-r²SCAN": 0.43, "HISS": 0.53, "r²SCAN": 0.36}], "agreement": {"margin": 0.03, "all methods": {"on_each_member's_sign": {"agree": 2, "disagree": 0}, "on_each_pair's_order": {"agree": 1, "disagree": 0}}, "DD-r²SCAN against HSE06": {"on_each_member's_sign": {"agree": 2, "disagree": 0}, "on_each_pair's_order": {"agree": 1, "disagree": 0}, "mean_difference": -0.005, "mean_absolute_difference_as_percent_of_the_mean_size": 1.7, "mean_absolute_difference_in_changes_between_members_as_percent_of_their_mean_size": 3.3}, "HISS against HSE06": {"on_each_member's_sign": {"agree": 2, "disagree": 0}, "on_each_pair's_order": {"agree": 1, "disagree": 0}, "mean_difference": 0.05, "mean_absolute_difference_as_percent_of_the_mean_size": 17.2, "mean_absolute_difference_in_changes_between_members_as_percent_of_their_mean_size": 26.7}, "r²SCAN against HSE06": {"on_each_member's_sign": {"agree": 2, "disagree": 0}, "on_each_pair's_order": {"agree": 1, "disagree": 0}, "mean_difference": -0.05, "mean_absolute_difference_as_percent_of_the_mean_size": 17.2, "mean_absolute_difference_in_changes_between_members_as_percent_of_their_mean_size": 20.0}}}, {"quantity": "the classical barrier to capturing a hole, in eV, where the level is in the gap and the curves give one under 2.5", "methods_and_checks": ["DFT, in supercells of 120 to 224 sites, with the screened hybrid HSE06, r²SCAN with 1/ε∞ of exact exchange (DD-r²SCAN), the middle-range hybrid HISS and plain r²SCAN. Each has its own band edges and its own curves, along the line between the two charges' minima. A small v is a vacancy. These missed their lab check: half of 16 in HSE06 were 0.12 to 2.3 eV where the measured activation energy is under 0.09, so a high one doesn't show that the real capture is slow."], "members": [{"member": "(+2/+1)", "note": "Its own record has further notes.", "HSE06": 0.0, "DD-r²SCAN": 0.01, "HISS": 0.03}, {"member": "(+1/0)", "note": "Its own record has further notes. HISS's and r²SCAN's rest on an extended curve.", "HSE06": 0.0, "DD-r²SCAN": 0.0, "HISS": 0.02, "r²SCAN": 0.03}], "agreement": {"margin": 0.03, "all methods": {"on_each_member's_sign": {"agree": 0, "disagree": 0, "too_close_to_tell": 2}, "on_each_pair's_order": {"agree": 0, "disagree": 0, "too_close_to_tell": 1}}, "DD-r²SCAN against HSE06": {"on_each_member's_sign": {"agree": 0, "disagree": 0, "too_close_to_tell": 2}, "on_each_pair's_order": {"agree": 0, "disagree": 0, "too_close_to_tell": 1}, "mean_difference": 0.005, "mean_absolute_difference_as_percent_of_the_mean_size": null, "mean_absolute_difference_in_changes_between_members_as_percent_of_their_mean_size": null}, "HISS against HSE06": {"on_each_member's_sign": {"agree": 0, "disagree": 0, "too_close_to_tell": 2}, "on_each_pair's_order": {"agree": 0, "disagree": 0, "too_close_to_tell": 1}, "mean_difference": 0.025, "mean_absolute_difference_as_percent_of_the_mean_size": null, "mean_absolute_difference_in_changes_between_members_as_percent_of_their_mean_size": null}}}]}